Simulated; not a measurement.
{"formula": "Hf2Be2Tl", "space_group": "Cmmm", "property": "plasma frequency and Fermi velocity", "method": {"name": "r²SCAN", "program": "The DFT code and BoltzTraP2 26.3.1", "known_error": "In our tests on 28 metals, its plasma frequencies missed the measured ones by 13% in the median and were mostly too high, most of all in the magnets Fe and FeSn, at 1.7 and 2.6 times the measured."}, "notes": ["BoltzTraP2 interpolated the bands from 1050 irreducible k-points. The sums over the Fermi surface are at 300 K, without spin–orbit coupling. The plasma frequency is Drude's, unscreened. All electrons are taken to have one mean free path λ, which isn't calculated. Correlations that make electrons heavier are left out."], "structure": {"cell": {"a": 3.519, "b": 12.419, "c": 3.764}, "sites": [["Hf", "4i", 0, 0.1466, 0], ["Be", "4j", 0, 0.2953, 0.5], ["Tl", "2c", 0.5, 0, 0.5]], "relaxed_in": "r²SCAN", "starting_structure": "a calculated one from the Alexandria database"}, "values": {"plasma_frequency_eV": 3.76, "rms_fermi_velocity_1e5_m_per_s": 4.57, "resistivity_times_mean_free_path_1e-16_ohm_m2": 17.2, "lowest_plasma_frequency_eV": 2.8, "highest_plasma_frequency_eV": 4.71, "resistivity_times_mean_free_path_along_best_axis_1e-16_ohm_m2": 12.5, "resistivity_times_mean_free_path_along_worst_axis_1e-16_ohm_m2": 28.7}, "ground_state": {"method": "r²SCAN", "program": "dft", "energy_above_hull_meV_per_atom": 0, "magnetic_order": "none"}, "notes_on_the_results": {"notes": ["The plasma frequency is 4.71 eV along a, 3.51 along c and 2.80 along b, with a root mean square of 3.76. On their own k-mesh, these sums have 0.43 states per eV and atom at the Fermi level.", "The resistivity times λ is 12.5 × 10⁻¹⁶ Ω m² along a, 16.8 along c and 28.7 along b, with a harmonic mean of 17.2."]}, "run_times": {"this_property": ["r²SCAN single point with band energies, 4 runs (5 atoms, 576 k-points): from 17 s (bands at 168 k-points) to 26 s (bands at 399 k-points) on 4 vCPUs (Intel Xeon), summing to 93 s.", "r²SCAN single point with band energies (5 atoms, 576 k-points, bands at 1,050 k-points): 10 s on 16 vCPUs (Intel Xeon).", "BoltzTraP2, band interpolation and Boltzmann transport, 3 runs (5 atoms, 4 bands): from 4 s (168 irreducible k-points) to 7 s (1,050 irreducible k-points) on 4 vCPUs (AMD EPYC), summing to 15 s.", "Together these used 9.9 vCPU-minutes."]}}